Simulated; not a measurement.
{"formula": "Au3In2Sn", "space_group": "P2_1/m", "property": "Bader charges", "method": {"name": "r²SCAN, with Bader's analysis of the density", "program": "our DFT code", "known_error": "In our tests on over 100 crystals, our DFT code's and VASP's mean charges of an element differed by 0.01 e in the median, and by about 0.3 e at most, in perchlorates, where our DFT code's match a calculation with all the electrons."}, "notes": ["A Bader charge is not an oxidation state: in a salt it's usually smaller, and in an alloy it also counts how the atoms share the space.", "Our own script averages the atoms' charges, and gives any maximum of the density on a bond between two like atoms of a non-metal or metalloid to those atoms.", "Electrons between the atoms, as in an electride, count as an atom's unless the density has a maximum there.", "The values leave out spin–orbit coupling."], "structure": {"cell": {"a": 6.879, "b": 4.333, "c": 9.302, "beta": 101.07}, "sites": [["Au", "2e", 0.1465, 0.25, 0.1639], ["Au", "2e", 0.2484, 0.25, 0.5002], ["Au", "2e", 0.3471, 0.25, 0.831], ["In", "2e", 0.5496, 0.25, 0.334], ["In", "2e", 0.7434, 0.25, -0.002], ["Sn", "2e", 0.947, 0.25, 0.6668]], "relaxed_in": "r²SCAN", "starting_structure": "a calculated one from the Alexandria database"}, "values": {"mean_charges_e": {"Au": -0.75, "In": 0.76, "Sn": 0.74}, "mean_basin_volumes_Å3": {"Au": 25.3, "In": 19.5, "Sn": 21.3}}, "ground_state": {"method": "r²SCAN", "program": "our DFT code", "energy_above_hull_meV_per_atom": 65, "magnetic_order": "none"}, "run_times": {"this_property": ["Our DFT code, r²SCAN single point with Bader charges (12 atoms, 320 k-points): 40 s on 16 vCPUs (Intel Xeon)."]}}